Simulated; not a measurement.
{"fragment": "Al(C2H5)2(acac)", "formula": "AlC9H17O2", "abbreviations": {"acac": "acetylacetonate, C5H7O2"}, "face": "NiAl(100)", "about": "Part of a network of reactions for the thermal atomic layer deposition of NiAl on itself. The slab was cut from the crystal at rev-vdW-DF2's lattice (a = 2.881 Å), and is 8.6 Å thick, with its lowest 57% of atoms held and Al outermost. In rev-vdW-DF2 its surface energy is 26% above that of the lowest face that was tried, (110), at chemical potentials midway between those of the film's equilibria with its two neighbouring solids. In rev-vdW-DF2's tests of this slab with Cl, CO and an adatom, a finer k-mesh than the energies' moved an energy of adsorption by up to 0.02 eV (1.4%), a wider cell (where the site was the same) by 0.007 eV (0.4%), and more held layers by 0.03 eV (1.9%), where the percentages are of those energies' mean size.", "method": "Plane-wave PAW DFT. rev-vdW-DF2 made the structures and vibrations, from starts that learned potentials proposed, and r²SCAN+rVV10, optB88-vdW and RPBE are single points on those structures. optB88-vdW is close kin to rev-vdW-DF2, so their agreement shows little, and RPBE has no dispersion, so it binds large fragments too weakly. A star marks what is adsorbed. Each fragment is alone in its cell on a clean face, where a film that grows is crowded and rough. Energies are electronic, with no zero-point energy unless they say so. The slab is Al72Ni54, with its lowest 72 atoms held, in a cell of 1.49 nm² by 27.5 Å, with a dipole correction. Its k-mesh is 2×2 shifted for structures and 3×3 shifted for energies, which are extrapolated from a Gaussian smearing of 0.2 eV. Each energy had a search for lower electronic states. rev-vdW-DF2's also tested for a magnet, and the other methods have spin only where it found one. Free molecules and solids were relaxed in rev-vdW-DF2 too, in cells and meshes of their own, and each method has one cutoff for them and the slab. Atoms count as bonded within 1.22 times the sum of their covalent radii plus 0.1 Å, and hollows of different stacking aren't told apart. Wavenumbers are with the slab held still, so by the reduced mass the stretch of a bond to one of its atoms is too low, by up to about half where that atom is much the lighter.", "search": "The learned potential PET-MAD relaxed 112 starts, which were made by docking it at random sites. It then tried 96 changes to the lowest. Another learned potential relaxed 144 more starts. DFT relaxed 4 of the proposed structures.", "known_errors": ["Against 9 binding energies of H, O and small molecules on Ru, Rh and Ir, derived from measurements, the mean absolute error was 0.33 eV (29% of the mean size) in rev-vdW-DF2, 0.49 (43%) in r²SCAN+rVV10, 0.33 (29%) in optB88-vdW and 0.29 (25%) in RPBE. In rev-vdW-DF2, all of them were too strong. RPBE's error is mostly that of NH₃ and two alkanes, which it binds too weakly or not at all. In rev-vdW-DF2, 7 differences between them of over 0.2 eV (0.61 on average) were 25% off, and 100% had the right sign. So rev-vdW-DF2 missed our pass mark (0.2 eV and 25%, with differences under 50% off and 85% right in sign). Trends between faces are barely tested. No measured case had a halogen, a precursor or a large ligand, or was on Mo or a compound.", "In all 26 whole reactions that were checked against tabulated enthalpies (of metal halides, carbonyls and RuO₄), all four methods put the way from the gaseous precursor to the film too far uphill, by a mean 1.6 to 1.9 eV a molecule (47% to 57% of the mean size). Their spread doesn't show this error, and how it's shared among the steps is unknown.", "A random 75 early fragments were searched again, about three times as hard and from another seed. In rev-vdW-DF2 that found a state over 0.1 eV lower (3% of a mean formation energy) in 6 of them, by at most 0.8 eV. The larger ones among them had had about 50 to 65 starts on PET-MAD, where later ones have 112."], "first_starts_that_became_something_else_on_PET-MAD": {"Al(C2H5)(acac)* + C2H5*": 32}, "adsorption_energy_eV": {"reaction": "Al(C2H5)2(acac)(g) → Al(C2H5)2(acac)*", "rev-vdW-DF2": -3.22, "r²SCAN+rVV10": -3.56, "optB88-vdW": -3.36, "RPBE": -1.12, "range": "2.44 eV, 87% of their mean size (0.34 eV without RPBE)", "signs": "agree"}, "formation_energy_eV": {"reaction": "Al(solid) + 9 CH4(g) + 2 H2O(g) → Al(C2H5)2(acac)* + 11.5 H2(g)", "rev-vdW-DF2": 3.01, "r²SCAN+rVV10": 3.58, "optB88-vdW": 2.48, "RPBE": 6.6, "range": "4.12 eV, 105% of their mean size (1.10 eV without RPBE)", "signs": "agree"}, "desorption": {"about": "Whole, by detailed balance with an ideal gas, assuming that every collision sticks with no barrier, on 15 sites a nm². It may react sooner. The adsorbate's atoms vibrate harmonically on a rigid slab, with imaginary modes and those under 50 cm⁻¹ raised to that, which understates the entropy of what is loosely bound.", "°C": [200, 300, 400], "rev-vdW-DF2_zero_point_change_on_adsorbing_eV": -0.04, "free_energy_of_adsorption_at_10_Pa_eV": {"rev-vdW-DF2": [-1.64, -1.31, -0.98], "r²SCAN+rVV10": [-1.98, -1.65, -1.32], "optB88-vdW": [-1.78, -1.45, -1.12], "RPBE": [0.46, 0.8, 1.13]}, "log10_rate_constant_per_s": {"rev-vdW-DF2": [-13.7, -7.8, -3.6], "r²SCAN+rVV10": [-17.4, -10.8, -6.2], "optB88-vdW": [-15.2, -9.0, -4.7], "RPBE": [8.7, 10.7, 12.1], "range": [26.1, 21.5, 18.3], "range_without_RPBE": [3.7, 3.0, 2.6]}}, "in_rev-vdW-DF2": {"bonded": "C to 1 Al (×2); O to 1 Al (×2)", "bonds_to_the_slab_Å": {"C20–Al(s)": [2.16], "O21–Al(s)": [1.9], "C24–Al(s)": [2.33], "O29–Al(s)": [1.9]}, "own_bonds_Å": {"Al1–C2": 1.98, "C2–C5": 1.54, "Al1–C9": 1.99, "C9–C12": 1.54, "C16–C20": 1.52, "Al1–O21": 1.87, "C20–O21": 1.48, "C20–C22": 1.44, "C22–C24": 1.4, "C24–C25": 1.51, "Al1–O29": 1.9, "C24–O29": 1.45}, "bader_charge_e": -1.92, "bader_charges_e": {"Al1": 2.37, "C2": -0.65, "C5": 0.03, "C9": -0.64, "C12": 0.03, "C16": 0.03, "C20": -0.06, "O21": -1.41, "C22": -0.11, "C24": 0.08, "C25": 0.03, "O29": -1.41}, "work_function_eV": {"clean": 4.24, "with_it": 3.75}, "largest_move_of_a_slab_atom_Å": 0.16, "wavenumbers_cm-1": "35 48 51 73 95 106 126 126 135 158 179 189 196 200 210 218 232 245 262 271 286 346 369 373 420 470 503 548 557 569 609 621 632 691 740 779 832 869 901 917 927 935 968 983 989 1003 1013 1031 1114 1132 1182 1201 1205 1216 1250 1330 1348 1352 1356 1367 1399 1407 1410 1426 1436 1438 1448 1452 1459 1477 2679 2896 2906 2907 2914 2923 2925 2942 2965 2970 2976 2978 2987 2998 2999 3005 3044", "structure_Å": "Al1 0.00 0.00 2.96; C2 0.37 0.62 4.80; H3 0.87 -0.21 5.34; H4 1.08 1.46 4.84; C5 -0.92 1.00 5.55; H6 -1.45 1.84 5.06; H7 -0.73 1.31 6.59; H8 -1.63 0.16 5.59; C9 -1.10 -1.66 2.84; H10 -2.14 -1.47 2.52; H11 -0.64 -2.27 2.02; C12 -1.09 -2.53 4.11; H13 -1.57 -2.01 4.95; H14 -0.06 -2.79 4.42; H15 -1.63 -3.48 3.96; C16 3.58 0.44 2.91; H17 3.19 0.21 3.92; H18 4.33 1.24 2.99; H19 4.08 -0.47 2.53; C20 2.45 0.84 1.97; O21 1.49 -0.27 1.85; C22 1.84 2.11 2.27; H23 2.52 2.88 2.64; C24 0.51 2.53 2.09; C25 -0.02 3.70 2.89; H26 -0.95 4.08 2.45; H27 0.72 4.52 2.92; H28 -0.23 3.38 3.92; O29 -0.49 1.50 1.89; Al(s) 3.18 1.27 -0.02; Al(s) 1.22 -0.73 0.03; Al(s) 1.10 3.31 -0.03; Al(s) -0.91 1.33 0.05"}, "run_times": ["a search for a fragment's poses with the learned potential PET-MAD (155 atoms): 1,508 s on 16 vCPUs (AMD EPYC).", "relaxations with a learned potential, and not DFT (155 atoms): 50 s on one shared H100.", "rev-vdW-DF2 relaxation of a slab, 5 runs (126 to 155 atoms): 69 to 594 s each on 16 vCPUs (AMD EPYC, Intel Xeon).", "rev-vdW-DF2 single point on a slab, with a search for lower electronic states, 3 runs (126 to 155 atoms): 41 to 721 s each on 16 vCPUs (AMD EPYC).", "r²SCAN+rVV10 single point on a slab, with a search for lower electronic states, 2 runs (126 to 155 atoms): 239 to 311 s each on 16 vCPUs (AMD EPYC, Intel Xeon).", "optB88-vdW single point on a slab, with a search for lower electronic states, 2 runs (126 to 155 atoms): 259 to 388 s each on 16 vCPUs (Intel Xeon).", "RPBE single point on a slab, with a search for lower electronic states, 2 runs (126 to 155 atoms): 67 to 196 s each on 16 vCPUs (AMD EPYC, Intel Xeon).", "rev-vdW-DF2 force constants of an adsorbate by finite differences in the DFT code, 5 runs (155 atoms): 963 to 1,909 s each on 16 vCPUs (AMD EPYC, Intel Xeon)."]}